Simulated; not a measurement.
{"formula": "PbSbO2I", "space_group": "Cmcm", "property": "band gap's change with temperature", "method": {"name": "the non-adiabatic theory of Allen, Heine and Cardona, with r²SCAN's electrons and harmonic phonons from displaced atoms in a supercell", "program": "VASP 6.6.1, with our DFT code for the Born charges, the electronic permittivity and the expansion's effect on the gap; UPET 0.3.1 for the learned potentials; phonopy 4.13.0 to test the phonons; and our own scripts for the force constants, the longest polar waves, Fröhlich's estimate and the expansion", "known_error": "In our tests on tetrahedral group IV, III–V and II–VI semiconductors, 12 slopes near 300 K were typically 12% off measurement, mostly too gentle, and 15 zero-point shifts 40% off (most against the values in Miglio et al., arXiv:2011.12765), mostly too large in size, but other crystals may err far more: in LiH the method missed nearly all of the gap's measured fall from 0 to 300 K."}, "notes": ["Each shift, and each change of the cell, is from the static crystal, whose atoms are at rest. A band edge's shift is positive upward in energy. The edges' wave vectors are the ground state's, and a real or warm crystal may order its valleys otherwise. Excitons, spin–orbit coupling and the phonons' anharmonicity are left out.", "The thermal expansion is by the quasi-harmonic approximation to first order, in the learned potential PET-OMAD, on a structure that the potential relaxed and DFT didn't. Its strains are put on the cell that is given, and DFT gives their effect on the gap.", "Such potentials' expansions are typically 10 to 20% off measurement, and sometimes far more, and they often err on which axis expands more.", "The phonons were calculated in one supercell, of 80 atoms and with one wave vector for its electrons, and interpolated to a mesh of 14×14×16, with a correction for longer polar waves.", "A broadening of the levels by 20 meV leaves the polar phonons' part of the slope unsure by about 20%, and usually too steep.", "The real gap of some compounds of divalent Pb widens with warming. If this is such a crystal, even the slope's sign may be wrong. After our tests, and with our DFT code, this method gave PbTe +0.03 meV/K in all and −0.08 at a fixed lattice, against a measured +0.3 to +0.5 (quoted in arXiv:1809.02643).", "Fröhlich's binding, αħω, is what the field of the polar phonons alone would give a carrier at its band edge, and is only for comparison. Its mass is the square of the mean of √m over directions and over the edge's bands, a polar phonon's energy from the edge.", "A band edge's k is in the reciprocal vectors of the cell that is given.", "The remaining notes are on the crystal's structure and ground state.", "The gap in r²SCAN is typically 20 to 30% too narrow, by our tests.", "With spin–orbit coupling a gap in r²SCAN is usually too narrow, so it needn't be nearer the real one than the gap without."], "caution": "Some of these results are doubtful; see the notes after them.", "structure": {"cell": {"a": 5.803, "b": 13.757, "c": 5.566}, "sites": [["Pb", "4c", 0, 0.1014, 0.25], ["Sb", "4c", 0, 0.4305, 0.25], ["O", "8e", 0.2787, 0, 0], ["I", "4c", 0, 0.7562, 0.25]], "relaxed_in": "r²SCAN", "starting_structure": "a calculated one from the Open Quantum Materials Database"}, "values": {"slope_at_300_K_meV_per_K": null, "zero_point_shift_meV": null, "shift_at_300_K_meV": null, "change_from_0_to_300_K_meV": null, "band_gap_at_300_K_in_r²SCAN_eV": null, "by_vibrations_at_a_fixed_lattice": {"slope_at_300_K_meV_per_K": -0.46, "zero_point_shift_meV": -191, "shift_at_300_K_meV": -273}, "valence_edge_at_a_fixed_lattice": {"at": "a point near k = (0, 1, 0.36)", "slope_at_300_K_meV_per_K": 0.33, "zero_point_shift_meV": 119, "shift_at_300_K_meV": 182}, "conduction_edge_at_a_fixed_lattice": {"at": "Γ", "slope_at_300_K_meV_per_K": -0.14, "zero_point_shift_meV": -72, "shift_at_300_K_meV": -91}, "frohlich_coupling": {"hole": 3.0, "electron": 1.7}, "frohlich_binding_meV": {"hole": 90, "electron": 52}, "frohlich_mass_m_e": {"hole": 1.1, "electron": 0.37}, "mean_electronic_permittivity": 6.2, "mean_static_permittivity": 27.7, "mean_polar_phonon_meV": 30, "mean_phonon_meV": 25, "rms_displacement_along_one_axis_pm": {"O": {"0 K": 6.2, "300 K": 11.0}, "Sb": {"0 K": 3.6, "300 K": 9.4}, "I": {"0 K": 4.5, "300 K": 12.4}, "Pb": {"0 K": 3.8, "300 K": 11.5}}}, "ground_state": {"method": "r²SCAN", "program": "our DFT code", "energy_above_hull_meV_per_atom": 0, "band_gap_eV": 2.1, "band_gap_with_spin_orbit_eV": 1.91, "magnetic_order": "none"}, "notes_on_the_results": {"notes": ["The expansion changes the volume by +0.55% at 0 K and +2.11% at 300 K, by which temperature it has changed a by +0.54%, b by +0.95% and c by +0.61%.", "That would move the gap by +21 meV at 0 K and +54 meV at 300 K, with a slope of +0.136 meV/K.", "A check by a second learned potential gave no usable result.", "With that expansion the gap's shifts at 0 and 300 K would be −170 and −219 meV, with a slope of −0.327 meV/K. Those totals are too unsure to be among the values, and the shifts at a fixed lattice aren't those of a real crystal.", "Halving that mesh moves the shifts at 0 and 300 K by 28 and 11 meV, and the slope by 0.08 meV/K.", "Another valley lies close to the valence edge, and may shift differently.", "The valence edge's shift was taken 0.07 Å⁻¹ from it, at the nearest point that the sums' meshes hold, which makes it less sure.", "With Sb, I and Pb, spin–orbit coupling can change an edge and its shift.", "In VASP's runs for the vibrations, the gap between the wave vectors of the ground state's edges is 2.09 eV before any shift."]}, "run_times": {"this_property": ["Our DFT code, r²SCAN single point, 5 runs (10 atoms): from 7 s (64 k-points) to 19 s (200 k-points) on 4 vCPUs (Intel Xeon), summing to 79 s.", "Our DFT code, r²SCAN DFPT permittivity and Born charges with their ground state (10 atoms, 64 k-points, further k-points of its own for the field's response): 17 s on 16 vCPUs (Intel Xeon).", "The learned potential PET-OMAD, relaxation, and quasi-harmonic phonons in supercells (10-atom unit cell): 68 s on 4 vCPUs (Intel Xeon).", "Our DFT code, r²SCAN single point with band energies, 8 runs (10 atoms, 48 k-points): from 10 s (bands at 11 k-points) to 14 s (bands at 37 k-points) on 4 vCPUs (Intel Xeon), summing to 93 s.", "The learned potential PET-MAD, relaxation, and quasi-harmonic phonons in supercells (10-atom unit cell): 81 s on 4 vCPUs (Intel Xeon).", "The learned potential PET-OMat, relaxation, and quasi-harmonic phonons in supercells (10-atom unit cell): 69 s on 4 vCPUs (Intel Xeon)."]}}